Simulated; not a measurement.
{"step": "Hf(HN(CH3)2)(N(CH3)2)2(NH2)(Cp)* → Hf(N(CH3)2)2(NH2)(Cp)* + HN(CH3)2*", "abbreviations": {"Cp": "cyclopentadienyl, C5H5"}, "face": "HfN(100)", "about": "Part of a network of reactions for the thermal atomic layer deposition of HfN on itself. The slab was cut from the crystal at rev-vdW-DF2's lattice (a = 4.529 Å), and is 6.9 Å thick, with its lowest 50% of atoms held and Hf and N outermost. In rev-vdW-DF2 it had the lowest surface energy of 6 endings with the film's own formula, of 6 low-index faces that aren't polar, each in its smallest cell. In rev-vdW-DF2's tests of this slab with Cl, CO and an adatom, a finer k-mesh than the energies' moved an energy of adsorption by up to 0.02 eV (1.1%), a wider cell (where the site was the same) by 0.01 eV (0.6%), and more held layers by 0.07 eV (3.0%), where the percentages are of those energies' mean size. Its low work function can bring the program's warning of density in the vacuum, but 7.5 Å more vacuum moved the energies of NH₃, NH₂ and Br by at most 0.001 eV (0.1% of their binding). Vibrations are taken on a rigid slab, so by the reduced mass the stretch of a bond to one of its N, other than H's, can be a quarter or more too low.", "method": "Plane-wave PAW DFT in our DFT code. rev-vdW-DF2 made the structures and vibrations, from starts that learned potentials proposed, and r²SCAN+rVV10, optB88-vdW and RPBE are single points on those structures. optB88-vdW is close kin to rev-vdW-DF2, so their agreement shows little, and RPBE has no dispersion, so it binds large fragments too weakly. A star marks what is adsorbed. Each fragment is alone in its cell on a clean face, where a film that grows is crowded and rough. Energies are electronic, with no zero-point energy unless they say so. The slab is Hf60N60, with its lowest 60 atoms held, in a cell of 1.54 nm² by 27.5 Å, with a dipole correction. Its k-mesh is 2×2 shifted for structures and 3×3 shifted for energies, which are extrapolated from a Gaussian smearing of 0.2 eV. Each energy had a search for lower electronic states. rev-vdW-DF2's also tested for a magnet, and the other methods have spin only where it found one. Wavenumbers are with the slab held still, so by the reduced mass the stretch of a bond to one of its atoms is too low, by up to about half where that atom is much the lighter. Reactants and products are each at their lowest found, and apart, from runs that aren't among those timed here. Atoms count as bonded within 1.22 times the sum of their covalent radii plus 0.1 Å, and hollows of different stacking aren't told apart.", "search": "The learned potential PET-MAD began 18 scans and 40 guesses with the bonds half made, and refined the lowest, which it also tried at 24 other places. Another learned potential climbed from 32 copies of the lowest tops. DFT tried 2 of the lowest paths, and a lower one may exist. Moves between sites and conformers are taken to be faster than the step. One calculator jumped between all these structures, which is the likely cause of any warning on its trajectory's energy.", "known_errors": ["Against 15 barriers of small molecules on Ru, Rh, Ir and NiAl, derived from measurements (three are those of functionals that match molecular beams, one of them RPBE), the mean absolute error was 0.41 eV (46% of the mean size) in rev-vdW-DF2, 0.50 (55%) in r²SCAN+rVV10, 0.35 (39%) in optB88-vdW and 0.16 (18%) in RPBE. On average rev-vdW-DF2 put the 7 from the gas 0.56 eV (77%) too low, the 5 splittings on the surface 0.29 eV (31%) too low and the 3 recombinations 0.28 eV (22%) too high. In rev-vdW-DF2, 29 differences between them of over 0.2 eV (0.87 on average) were 58% off, and 86% had the right sign. So rev-vdW-DF2 missed our pass mark (0.2 eV and 25%, with differences under 50% off and 85% right in sign). RPBE met it. Trends between faces are barely tested. No measured case had a halogen, a precursor or a large ligand, or was on Mo or a silicide.", "In all 26 whole reactions that were checked against tabulated enthalpies (of metal halides, carbonyls and RuO₄), all four methods put the way from the gaseous precursor to the film too far uphill, by a mean 1.6 to 1.9 eV a molecule (47% to 57% of the mean size). Their spread doesn't show this error, and how it's shared among the steps is unknown.", "A random 162 steps were searched again on PET-MAD alone, about three times as hard and from another seed. In rev-vdW-DF2 its top was over 0.1 eV lower (about 14% of a typical barrier) in 24, and that much higher in 11. Only 10 of the lower ones were converged saddles that lead to the products, and those were at most 0.5 eV lower.", "As a test of the program alone, VASP made r²SCAN+rVV10 single points on the same structures for 1099 steps of smaller fragments without spin. Its barriers differed from our DFT code's by a mean 0.004 eV (0.6% of their mean size), and by at most 0.03."], "outcome": "On the lowest proposed path DFT couldn't converge this step's saddle, so the barrier is only an estimate, which may be too high or too low. The top is no stationary point: DFT relaxed it with its reacting coordinates held where PET-MAD's path was highest, and with springs on any other bond within the adsorbate that was about to part. ", "reaction_energy_eV": {"r²SCAN+rVV10": -1.01, "RPBE": -0.98, "signs": "agree"}, "in_rev-vdW-DF2": {"apart": {"Hf(HN(CH3)2)(N(CH3)2)2(NH2)(Cp)*": "Hf to 4 Hf and 1 N; N to 1 Hf (×3); C to 1 Hf", "Hf(N(CH3)2)2(NH2)(Cp)*": "Hf to 4 Hf and 1 N; N to 1 Hf (×3)", "HN(CH3)2*": "N to 1 Hf"}, "at_the_top": {"bonds_to_the_slab_Å": {"Hf1–N(s)": [2.15], "Hf1–Hf(s)": [3.12, 3.13, 3.19, 3.23], "N16–Hf(s)": [2.32], "N25–Hf(s)": [2.33], "C30–Hf(s)": [2.65], "N40–Hf(s)": [2.24]}, "own_bonds_Å": {"C2–N6": 1.46, "N6–C8": 1.46, "Hf1–N16": 2.3, "C12–N16": 1.47, "N16–C17": 1.47, "Hf1–N25": 2.35, "C21–N25": 1.47, "N25–C26": 1.47, "Hf1–C30": 2.69, "Hf1–C32": 2.42, "C30–C32": 1.47, "C32–C34": 1.42, "C34–C36": 1.4, "C30–C38": 1.44, "C36–C38": 1.4, "Hf1–N40": 2.2}, "bader_charge_e": -0.93, "bader_charges_e": {"Hf1": 1.96, "C2": 0.34, "N6": -0.96, "C8": 0.34, "C12": 0.31, "N16": -1.21, "C17": 0.28, "C21": 0.31, "N25": -1.2, "C26": 0.29, "C30": -0.34, "C32": -0.29, "C34": -0.05, "C36": -0.05, "C38": -0.1, "N40": -1.32}, "work_function_eV": {"clean": 2.87, "with_it": 2.45}, "d_band_centre_of_the_bonded_atoms_when_clean_eV": 1.44, "largest_move_of_a_slab_atom_Å": 0.16, "wavenumbers_cm-1": "57i 39 47 59 66 76 80 85 106 116 125 130 130 152 156 169 183 192 205 215 226 241 246 247 251 257 258 280 309 316 345 350 382 387 407 410 463 472 495 508 585 590 598 614 646 676 715 755 774 817 824 865 893 903 922 942 984 1001 1015 1022 1042 1057 1064 1064 1066 1079 1086 1091 1111 1112 1130 1151 1190 1195 1206 1227 1269 1338 1362 1365 1392 1393 1394 1406 1409 1413 1416 1421 1426 1428 1430 1430 1437 1444 1446 1457 1462 1466 1467 1524 2759 2782 2791 2825 2853 2856 2857 2863 2875 2897 2929 2956 2961 2998 3003 3024 3025 3031 3040 3044 3057 3101 3120 3384 3392 3443", "structure_Å": "Hf1 0.00 0.00 2.19; C2 -0.76 0.79 6.05; H3 -0.29 -0.19 6.14; H4 -0.07 1.44 5.49; H5 -0.90 1.22 7.06; N6 -2.01 0.67 5.30; H7 -2.57 -0.09 5.71; C8 -2.79 1.90 5.32; H9 -3.00 2.27 6.35; H10 -3.75 1.75 4.81; H11 -2.24 2.69 4.79; C12 0.40 3.26 2.86; H13 -0.60 3.43 2.45; H14 1.01 4.16 2.61; H15 0.34 3.24 3.97; N16 1.03 2.05 2.31; C17 2.42 2.06 2.81; H18 2.45 2.09 3.92; H19 2.96 1.17 2.48; H20 2.95 2.98 2.45; C21 -2.71 -1.83 2.86; H22 -3.29 -2.75 2.61; H23 -2.72 -1.75 3.97; H24 -3.26 -0.98 2.44; N25 -1.34 -1.92 2.33; C26 -0.80 -3.17 2.90; H27 -1.44 -4.03 2.61; H28 0.22 -3.37 2.54; H29 -0.79 -3.15 4.01; C30 2.15 -1.56 2.63; H31 1.89 -2.52 2.15; C32 1.44 -1.07 3.82; H33 0.51 -1.51 4.21; C34 2.40 -0.48 4.68; H35 2.18 -0.02 5.65; C36 3.67 -0.58 4.09; H37 4.59 -0.19 4.51; C38 3.54 -1.26 2.87; H39 4.36 -1.62 2.25; N40 -1.88 1.15 2.23; H41 -1.78 2.09 2.62; H42 -2.56 0.69 2.84; Hf(s) -2.07 1.18 0.00; Hf(s) 1.10 1.95 0.00; Hf(s) -1.25 -1.97 0.01; Hf(s) 1.91 -1.19 0.02; N(s) -0.09 0.00 0.04"}}, "notes": ["Whatever has over nine atoms other than H is in a wider cell than the rest. Each energy is taken against its own cell's clean slab.", "In RPBE the top lies below the reactants or the products, so the barrier is only the rise to the higher of those."], "run_times": ["a search for a fragment's poses with the learned potential PET-MAD (162 atoms): 2,244 s on 16 vCPUs (AMD EPYC).", "a search for a step's saddles with the learned potential PET-MAD (162 atoms): 5,036 s on 16 vCPUs (Intel Xeon).", "rev-vdW-DF2 search for a saddle and its ends in our DFT code, with the learned potential PET-MAD choosing the steps (162 atoms): 19,356 s on 16 vCPUs (Intel Xeon).", "rev-vdW-DF2 relaxation of a slab in our DFT code (120 atoms): 125 s on 16 vCPUs (AMD EPYC).", "a run of our DFT code that needed more memory, 2 runs (120 to 162 atoms): 235 to 345 s each on 16 vCPUs (AMD EPYC).", "rev-vdW-DF2 single point on a slab in our DFT code, with a search for lower electronic states, 2 runs (120 to 162 atoms): 1,102 to 1,387 s each on 32 vCPUs (Intel Xeon).", "r²SCAN+rVV10 single point on a slab in our DFT code, with a search for lower electronic states, 2 runs (120 to 162 atoms): 544 to 994 s each on 16 vCPUs (AMD EPYC, Intel Xeon).", "optB88-vdW single point on a slab in our DFT code, with a search for lower electronic states, 2 runs (120 to 162 atoms): 257 to 323 s each on 16 vCPUs (AMD EPYC, Intel Xeon).", "RPBE single point on a slab in our DFT code, with a search for lower electronic states, 2 runs (120 to 162 atoms): 204 to 226 s each on 16 vCPUs (Intel Xeon).", "rev-vdW-DF2 single point on a slab in our DFT code, with a search for lower electronic states (120 atoms): 122 s on 16 vCPUs (AMD EPYC).", "searches for saddles and their ends with a learned potential, and not DFT (162 atoms): 39 s on one shared H100.", "rev-vdW-DF2 force constants of an adsorbate by finite differences in our DFT code, 7 runs (162 atoms): 1,983 to 6,181 s each on 16 vCPUs (AMD EPYC, Intel Xeon)."]}